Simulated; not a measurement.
{"formula": "Sc12Co6Zn", "space_group": "Im-3", "property": "magnetic moments under pressure", "method": {"name": "r²SCAN, from cells of slightly less and more volume with the shape and atoms relaxed, at 0 K", "program": "dft", "known_error": "In our tests of r²SCAN on three strongly magnetic metals, the net moment's fall with pressure was within 12% of the measured one in two of them, but three times too small in YFe₂, and in 29 crystals whose d ln m/d ln V was 1 or more, another meta-GGA found no magnetic order in half, and typically differed by a factor of two in the rest."}, "notes": ["The remaining notes are on the crystal's structure and ground state.", "r²SCAN puts the magnetic metals Cr, Fe and Co too low in energy beside many of their compounds, so one that has been made can seem unstable, most of all where that element is among its competing phases.", "r²SCAN can give a metal moments that are too large, or that the real one lacks, and can choose the wrong order."], "structure": {"cell": {"a": 8.937}, "sites": [["Sc", "24g", 0, 0.1935, 0.2942], ["Co", "12e", 0.1201, 0, 0.5], ["Zn", "2a", 0, 0, 0]], "relaxed_in": "r²SCAN", "starting_structure": "a calculated one from the Alexandria database"}, "values": {"log_moment_slope_with_log_volume": 4.01, "hydrostatic_bulk_modulus_GPa": 71.6}, "ground_state": {"method": "r²SCAN", "program": "dft", "energy_above_hull_meV_per_atom": 77, "magnetic_order": "ferrimagnetic"}, "notes_on_the_results": {"notes": ["With 2% less and more volume (steps of 0.02 in ln V), and the shape and atoms relaxed, in the same magnetic order, the pressure changes by +1.50 and −1.37 GPa, which is a bulk modulus of 71.6 GPa.", "The integral of the spin density's size, which is 0.50 μB per atom, changes by −8.48% when squeezed and by +7.58% when stretched, so d ln m/d ln V is 4.01. The net moment changes by −0.109 and +0.143 μB per formula unit."]}, "run_times": {"this_property": ["r²SCAN relaxation in a fixed cell, 3 runs (19 atoms, 256 k-points, spin-polarised, 3 steps): 68 to 98 s each on 16 vCPUs (Intel Xeon), summing to 4.1 min."]}}